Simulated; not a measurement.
{"formula": "NaFeO2", "space_group": "Pna2_1", "property": "relaxed structure and ground state", "method": {"name": "optB86b-vdW", "program": "VASP 6.6.1", "in_general": "The crystal is relaxed with density functional theory in VASP, a plane-wave PAW code, using optB86b-vdW, a nonlocal van der Waals functional, with spin. DFT starts from a learned potential's guess (PET-MAD or PET-OMat) where that lies near the starting structure, and from the starting structure too where the guess goes far. A few collinear magnetic orders are tried wherever a moment survives, and the relaxation keeps the starting symmetry unless such an order lowers it. All this is at 0 K, for perfectly ordered crystals, without zero-point energy, spin–orbit coupling or a Hubbard U. VASP gives the energies, forces and stresses, and our own optimiser moves the atoms and the cell, with the stress corrected for the finite cutoff.", "caveats": ["This functional's exchange is a GGA's, which makes a magnetic insulator's gap far too narrow, or closes it. In our test rev-vdW-DF2 gave NiCl₂ 1.0 eV, where HSE06 gave 4.2."]}, "notes": ["This functional's exchange is a GGA's, which makes a magnetic insulator's gap far too narrow, or closes it. In our test rev-vdW-DF2 gave NiCl₂ 1.0 eV, where HSE06 gave 4.2."], "structure": {"cell": {"a": 5.664, "b": 7.037, "c": 5.401}, "sites": [["Na", "4a", 0.0787, 0.1226, 0], ["Fe", "4a", 0.0687, 0.6272, 0.0117], ["O", "4a", 0.0431, 0.5869, 0.3496], ["O", "4a", 0.1152, 0.1622, 0.4297]], "relaxed_in": "optB86b-vdW", "starting_structure": "a measured one from the Crystallography Open Database", "before_relaxation": {"space_group": "Pna2_1", "cell": {"a": 5.672, "b": 7.136, "c": 5.377}, "sites": [["Na", "4a", 0.084, 0.151, 0], ["Fe", "4a", 0.062, 0.63, 0.011], ["O", "4a", 0.043, 0.584, 0.35], ["O", "4a", 0.12, 0.153, 0.438]]}}, "values": {"volume_Å3_per_atom": 13.45, "density_g_per_cm3": 3.42, "band_gap_eV": 1.56, "least_direct_gap_eV": 1.59, "magnetic_order": "antiferromagnetic", "net_spin_moment_μB_per_formula_unit": 0.0, "largest_atomic_spin_moment_μB": 3.21}, "measured": ["Measured at an unlisted temperature: a = 5.672 Å, b = 7.136 Å and c = 5.377 Å (Bertaut et al., Journal de physique, 1964; COD 1008191). The relaxed volume is 1.1% smaller. In the measured cell, the relaxed fractional coordinates put every atom within 0.21 Å of its measured place."], "notes_on_the_results": {"notes": ["Relaxed NaFeO₂: space group Pna2_1, 16 atoms in the primitive cell, 13.45 Å³ per atom, 3.42 g/cm³", "Neighbours: Na has 4 O at 2.30 to 2.35 Å [NaO₄ tetrahedron, angles 105 to 125°; 1 more O at 3.10 Å]. Fe has 4 O (2 at 1.85 and 2 at 1.86 Å) [FeO₄ tetrahedron]. O1 has 2 Fe at 1.85 Å (128° apart) and 2 Na at 2.30 and 2.31 Å. O2 has 2 Fe at 1.86 Å (126° apart) and 2 Na at 2.32 and 2.35 Å. The shortest Na–Fe distance is 3.28 Å, Fe–Fe 3.32 Å and Na–Na 3.33 Å.", "DFT ends in this structure both from the starting structure and from a learned potential's guess.", "Elemental Fe couldn't be calculated in optB86b-vdW, so there is no formation energy.", "Magnetism: antiferromagnetic, with no net moment. Spins are opposed in all of the Fe–Fe pairs at 3.32 Å. The spins form alternating (010) layers, 1.8 Å apart. The moments within atomic spheres, whose radii are about 0.4 of each atom's shortest bond and so grow with it, are Fe ±3.21 μB.", "This is the lowest state found from 14 collinear starts. On the structure relaxed from parallel spins, rougher runs with fewer k-points give the states these energies in meV per Fe, by the share of Fe–Fe pairs that are opposed: this order (all at 3.34 Å, all at 3.37 Å and all at 6.13 Å), −550; all at 3.34 Å, half at 3.37 Å and half at 6.13 Å, −432; half at 3.34 Å, all at 3.37 Å and none at 6.13 Å, −429; half at 3.34 Å, all at 3.37 Å and all at 6.13 Å, −429; parallel, 0. With each relaxed and with the full k-points, this state lies 611 meV per Fe below parallel spins. The list leaves out further states, from −303 up.", "Band gap (optB86b-vdW): 1.56 eV, indirect, from the zone-boundary point k = (0, 0.5, 0.5) to the zone-boundary point k = (0.5, 0.5, 0.5). The least direct gap is 1.59 eV, at the zone-boundary point k = (0.5, 0.5, 0.5). Here k is in the reciprocal axes of the conventional cell."]}, "run_times": {"this_calculation": ["VASP, optB86b-vdW single point, 25 runs: from 44 s (16 atoms, 36 k-points, light settings) to 5.2 min (32 atoms, 3×3×3 k-mesh, spin-polarised, light settings) on 32 vCPUs (AMD EPYC), summing to 62 min.", "The learned potential PET-OMat, finite-difference Hessian to precondition DFT's relaxation, 3 runs (16 atoms): 9 to 11 s each on 4 vCPUs (AMD EPYC), summing to 30 s.", "VASP, optB86b-vdW relaxation, 3 runs (16 atoms, spin-polarised): from 5.5 min (24 k-points, 5 steps) to 9.4 min (36 k-points, 8 steps) on 32 vCPUs, summing to 23 min.", "VASP, optB86b-vdW single point with band energies (16 atoms, 96 k-points, bands at 138 k-points, spin-polarised): 8.8 min on 32 vCPUs (AMD EPYC).", "Together these used 50 vCPU-hours."]}}